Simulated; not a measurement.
{"formula": "YTe3", "space_group": "Cmcm", "property": "relaxed structure and ground state", "method": {"name": "vdW-DF2", "program": "VASP 6.6.1", "in_general": "The crystal is relaxed with density functional theory in VASP, a plane-wave PAW code, using vdW-DF2, a nonlocal van der Waals functional, with spin. DFT starts from a learned potential's guess (PET-MAD or PET-OMat) where that lies near the starting structure, and from the starting structure too where the guess goes far. A few collinear magnetic orders are tried wherever a moment survives, and the relaxation keeps the starting symmetry unless such an order lowers it. All this is at 0 K, for perfectly ordered crystals, without zero-point energy, spin–orbit coupling or a Hubbard U. VASP gives the energies, forces and stresses, and our own optimiser moves the atoms and the cell, with the stress corrected for the finite cutoff."}, "values": {"volume_Å3_per_atom": 34.09, "density_g_per_cm3": 5.74, "formation_energy_eV_per_atom": -0.849, "band_gap_eV": 0.0, "magnetic_order": "none"}, "structure": {"cell": {"a": 4.536, "b": 27.014, "c": 4.451}, "sites": [["Y", "4c", 0, 0.1722, 0.25], ["Te", "4c", 0, 0.2934, 0.25], ["Te", "4c", 0, 0.5758, 0.25], ["Te", "4c", 0, 0.9247, 0.25]], "relaxed_in": "vdW-DF2", "starting_structure": "a calculated one from the Materials Project", "before_relaxation": {"space_group": "Cmcm", "cell": {"a": 4.337, "b": 26.363, "c": 4.338}, "sites": [["Y", "4c", 0, 0.1716, 0.25], ["Te", "4c", 0, 0.2932, 0.25], ["Te", "4c", 0, 0.5756, 0.25], ["Te", "4c", 0, 0.9244, 0.25]]}}, "notes_on_the_results": {"notes": ["Relaxed YTe₃: space group Cmcm, 8 atoms in the primitive cell, 34.09 Å³ per atom, 5.74 g/cm³", "Neighbours: Y has 9 Te at 3.28 to 3.45 Å. Te1 has 5 Y (1 at 3.28 and 4 at 3.31 Å). Te2 has 4 Te at 3.18 Å and 2 Y at 3.45 Å. Te3 has 4 Te at 3.18 Å and 2 Y at 3.44 Å.", "The strongest bonds, judged by their lengths, form layers, and the shortest contact between those is Te–Te at 4.64 Å.", "Formation energy: −0.849 eV per atom, from hcp Y (space group P6_3/mmc) and trigonal Te (space group P3_121).", "Magnetism: no moments. No lower state came from starting with parallel spins.", "Band gap (vdW-DF2): none, so it is a metal. The density of states at the Fermi level, averaged over about 0.1 eV, is 0.26 per eV per atom."]}, "run_times": {"this_calculation": ["VASP, vdW-DF2 single point, 3 runs (8 atoms, light settings): from 56 s (96 k-points) to 3.2 min (96 k-points, spin-polarised) on 16 vCPUs (AMD EPYC), summing to 7.0 min.", "The learned potential PET-OMat, finite-difference Hessian to precondition DFT's relaxation, 2 runs (8 atoms): 9 s each on 4 vCPUs (AMD EPYC).", "VASP, vdW-DF2 relaxation, 2 runs (8 atoms): 6.8 min (168 k-points, 5 steps) and 9.8 min (96 k-points, 6 steps) on 16 vCPUs (AMD EPYC).", "VASP, vdW-DF2 single point with band energies (8 atoms, 168 k-points, bands at 102 k-points): 2.9 min on 16 vCPUs (AMD EPYC).", "Together these used 7.1 vCPU-hours."]}}